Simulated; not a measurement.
{"formula": "Cs2NaMnF6", "space_group": "I4/mmm", "property": "dielectric response", "method": {"name": "r²SCAN+U (U = 1.7 eV on Mn) finite displacements for the vibrations and the Born charges, by forces and Berry phases, and HSE06 perturbation theory for the electronic permittivity, at 0 K, in its magnetic order", "program": "dft", "known_error": "In our tests of this method on magnetic insulators in which HSE06 gave a value, most of them with a U, the electronic permittivity was typically 5% from the measured one (12 crystals, whose mean errors reached 10%), and the static one typically 7% (15, many measured at room temperature, whose mean errors reached 21%)."}, "notes": ["Perturbation theory here doesn't take r²SCAN with spin, so the electronic permittivity is HSE06's, on the same structure.", "The indices and the reflectance, at normal incidence, hold well below the gap and above the vibrations, and the polarisability is by Clausius and Mossotti's relation. A single permittivity is a mean over directions, and the single index and the reflectance follow from the mean electronic permittivity. The principal indices are listed lowest first, and the birefringence is their spread.", "Tensors have x along a and y in the plane of a and b, and a Born tensor is that of the atom at its site's listed position, with a row for each direction of the field. An element's sites are numbered in the structure's order.", "The listed frequencies are harmonic, at Γ and transverse, with each degenerate set given once. Stability away from Γ wasn't calculated.", "The remaining notes are on the crystal's structure and ground state.", "In our tests on five chlorides and bromides, the gap in r²SCAN with a U was up to 1.5 eV too narrow. We have tested no fluoride, whose gap may be several eV too narrow.", "r²SCAN+U can choose the wrong magnetic order, or give one to a crystal that really has none.", "With a U, an order of the d orbitals can distort a crystal far more than it really does."], "caution": "The crystal's structure or ground state is in some doubt; see the notes after the results.", "values": {"static_permittivity": 6.65, "electronic_permittivity": 2.3, "ionic_permittivity": 4.35, "refractive_index": 1.52, "principal_refractive_indices": [1.495, 1.528, 1.528], "birefringence": 0.034, "reflectance_below_the_gap": 0.042, "electronic_polarisability_Å3_per_formula_unit": 12.0, "static_permittivity_tensor": [[7.0, 0, 0], [0, 7.0, 0], [0, 0, 5.97]], "electronic_permittivity_tensor": [[2.34, 0, 0], [0, 2.34, 0], [0, 0, 2.23]], "born_charges_e": [{"site": "Cs", "mean": 1.36, "tensor": [[1.39, 0, 0], [0, 1.39, 0], [0, 0, 1.29]]}, {"site": "Na", "mean": 1.26, "tensor": [[1.29, 0, 0], [0, 1.29, 0], [0, 0, 1.21]]}, {"site": "Mn", "mean": 2.87, "tensor": [[2.96, 0, 0], [0, 2.96, 0], [0, 0, 2.69]]}, {"site": "F1", "mean": -1.21, "tensor": [[-1.12, 0, 0], [0, -1.12, 0], [0, 0, -1.4]]}, {"site": "F2", "mean": -1.11, "tensor": [[-1.2, -0.37, 0], [-0.37, -1.2, 0], [0, 0, -0.92]]}], "infrared_active_frequencies_cm-1": [112, 115, 145, 183, 199, 274, 280, 299, 526], "permittivity_that_each_adds": [1.0, 0.41, 1.35, 0.3, 0.35, 0.17, 0.24, 0.24, 0.29], "other_optical_frequencies_cm-1": [80, 81, 123, 131, 197, 227, 248, 275, 276, 506], "highest_polar_longitudinal_frequency_cm-1": 579}, "structure": {"cell": {"a": 6.114, "c": 8.894}, "sites": [["Cs", "4d", 0, 0.5, 0.25], ["Na", "2a", 0, 0, 0], ["Mn", "2b", 0, 0, 0.5], ["F", "4e", 0, 0, 0.26], ["F", "8h", 0.2824, 0.2824, 0]], "relaxed_in": "r²SCAN+U (U = 1.7 eV on Mn)", "starting_structure": "a calculated one from the Materials Project"}, "ground_state": {"method": "r²SCAN+U", "program": "dft", "energy_above_hull_meV_per_atom": 0, "magnetic_order": "ferromagnetic", "kind_of_order_is_decided_in_this_method": false}, "notes_on_the_results": {"notes": ["Of the 4.35 that the ions add to the mean permittivity, 1.35 comes from the vibration at 145 cm⁻¹ (kinetic energy 89% Na), 1.00 from that at 112 cm⁻¹ (42% Cs, 33% F and 20% Mn) and 0.41 from that at 115 cm⁻¹ (42% Cs, 33% F and 18% Mn). The polar vibrations' mean frequency, weighted by what each adds and taken over inverse squares, is 147 cm⁻¹.", "The lowest optical vibration's kinetic energy is 100% Cs, and the highest one's 54% F and 46% Mn.", "The structure's symmetry forbids piezoelectricity.", "For comparison, the crystal was relaxed again and calculated wholly in PBEsol, with a U of 3.9 eV on Mn. Its volume there is 0.7% smaller. Its gap on the k-mesh is then 1.72 eV. That gives a mean electronic permittivity of 2.50 and a static one of 7.54, with the lowest vibration at 75 cm⁻¹. That relaxation, and any run in PBEsol with phonons or Berry phases, count in this record's times, but not in its values.", "The remaining notes are on the crystal's structure and ground state.", "The crystal's relaxation began in space group Fm-3m with 10 atoms in the primitive cell, and didn't keep that symmetry.", "The magnetic order is undecided, since the lowest states are too close to rank with confidence.", "The gap depends on the order: in r²SCAN+U and on the same k-points, another state, with opposed spins and no net moment, has a gap that is 0.15 eV wider."]}, "run_times": {"this_property": ["r²SCAN+U finite-difference Γ-point phonons with their ground state (10 atoms, 5×5×5 k-mesh, spin-polarised): 1.7 min on 16 vCPUs (Intel Xeon).", "r²SCAN+U single point with Berry-phase polarisation, 12 runs (10 atoms, 5×5×5 k-mesh, spin-polarised): 13 to 42 s each on 4 vCPUs (Intel Xeon), summing to 5.4 min.", "r²SCAN+U single point with Berry-phase polarisation (10 atoms, 5×5×5 k-mesh, spin-polarised): 7 s on 16 vCPUs (AMD EPYC).", "HSE06 single point (10 atoms, 3×3×3 k-mesh, spin-polarised): 18 s on 16 vCPUs (AMD EPYC).", "HSE06 DFPT permittivity and Born charges with their ground state (10 atoms, 3×3×3 k-mesh, further k-points of its own for the field's response, spin-polarised): 2.0 min on 16 vCPUs (Intel Xeon).", "PBEsol+U single point, 4 runs (10 atoms, spin-polarised): from 5 s (75 k-points) to 7 s (3×3×3 k-mesh, light settings) on 4 vCPUs (AMD EPYC), summing to 22 s.", "PBEsol+U search for the lowest filling of the orbitals, 2 runs (10 atoms, 16 k-points, spin-polarised, light settings): 2 to 3 s each on 4 vCPUs (AMD EPYC).", "PBEsol+U relaxation (10 atoms, 75 k-points, spin-polarised, 7 steps): 11 s on 4 vCPUs (AMD EPYC).", "PBEsol+U relaxation (10 atoms, 6×6×6 k-mesh, spin-polarised, 2 steps): 5 s on 16 vCPUs (AMD EPYC).", "PBEsol+U single point with band energies, 3 runs (10 atoms, 6×6×6 k-mesh, spin-polarised): from 14 s (bands at 17 k-points) to 23 s (bands at 60 k-points) on 4 vCPUs (AMD EPYC), summing to 51 s.", "PBEsol+U DFPT Γ-point phonons, permittivity and Born charges with their ground state (10 atoms, 5×5×5 k-mesh, further k-points of its own for the field's response, spin-polarised): 57 s on 16 vCPUs (Intel Xeon).", "Together these used 1.8 vCPU-hours."]}}